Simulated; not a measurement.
{"formula": "Al4CO4", "space_group": "Cmc2_1", "property": "doping limits", "method": {"name": "r²SCAN supercells of the charged native defects, at one k-point, corrected for their size, and set against HSE06's band edges", "program": "VASP 6.6.1, with our DFT code for the band edges and the permittivity, and pydefect 0.10.1 for the correction", "known_error": "Where two crystals' limits differed by 0.75 eV or more, the one with the lower value had reached the higher measured carrier density in 26 of 26 p-type pairs, mostly against three oxides, and 36 of 47 n-type ones, and in wide gaps the limits can be too hopeful by 0.7 eV or more."}, "notes": ["The limits are from vacancies of Al, C and O; interstitial Al, C and O; the antisites O on C, O on Al, C on Al, Al on O, C on O and Al on C. Net charges are in brackets, with any spin. With its electrons paired, each is taken at its usual charges, or, if it has none, at growing charges of both signs, up to one that is too great for it, and beyond 4 only as far as its ions' full charges lead. Unpaired electrons are tried where one of those states has a level for them. A listed state needn't be the defect's stable one anywhere in the gap, and at a high charge may include carriers that the host traps beside it. The supercell has 72 atoms, and its images lie 10.3 Å apart. There, at one mean-value k-point, away from Γ, VASP relaxed 137 defect structures with PBEsol, and then, with r²SCAN, each defect's best at each charge that it held. A relaxation stops, often at its first step in the second functional, once it is predicted to gain under 4 meV more in the first or 8 meV in the second, and that gain is counted. One that runs out of steps may have up to 50 meV left. The size correction (after Kumagai and Oba) uses a static permittivity of 5.7 to 6.3 by axis.", "A limit is the Fermi level at which the first of these native defects costs nothing, and says nothing of whether a dopant dissolves or is shallow.", "The remaining notes are on the crystal's structure and ground state.", "The gap in r²SCAN is typically 20 to 30% too narrow, by our tests."], "caution": "Some of these results are doubtful; see the notes after them.", "structure": {"cell": {"a": 5.738, "b": 8.539, "c": 9.095}, "sites": [["Al", "4a", 0, 0.0619, 0], ["Al", "4a", 0, 0.3986, 0.0804], ["Al", "8b", 0.2288, 0.3359, 0.7904], ["C", "4a", 0, 0.1952, 0.1747], ["O", "4a", 0, 0.1952, 0.8448], ["O", "4a", 0, 0.4418, 0.7008], ["O", "8b", 0.2449, 0.0652, 0.4661]], "relaxed_in": "r²SCAN", "starting_structure": "a measured one from the Crystallography Open Database"}, "values": {"host_band_gap_eV": 5.18, "p_type_limit_above_valence_band_eV": 1.37, "n_type_limit_below_conduction_band_eV": -0.46, "growth_for_these_limits": "the best for each doping"}, "ground_state": {"method": "r²SCAN", "program": "our DFT code", "energy_above_hull_meV_per_atom": 0, "magnetic_order": "none"}, "notes_on_the_results": {"notes": ["Aligned by the mean electrostatic potential, HSE06's valence-band top lies 0.62 eV below r²SCAN's, and its conduction-band bottom 0.22 eV above r²SCAN's, whose gap is 4.35 eV with the supercell's settings. The chemical potentials are bounded by the crystal's competing phases, calculated in our DFT code with r²SCAN at 0 K, and by O₂ at 1000 K and 1 bar, with free energies from CODATA and the NIST-JANAF tables. Any lower form of its own formula is ignored.", "p-type limit: 1.37 eV, counted from the valence-band top into the gap. With the Fermi level there, O on C (2+) costs nothing. This is in the growth that favours p-type doping most, with chemical potentials, counted from the elements at 0 K, of −0.39 eV for Al, 0.00 eV for C and −5.26 eV for O, in equilibrium with elemental C and solid Al₄C₃ from the Materials Project.", "In that growth, with the Fermi level at the valence-band top, the formation energies, in the order in which the donors would pin it, are −2.74 eV for O on C (2+), −2.54 eV for the O vacancy (2+), −3.03 eV for interstitial Al (3+), −3.37 eV for Al on O (4+, spin 1/2), −2.25 eV for Al on O (3+), −3.52 eV for Al on O (5+), −1.33 eV for interstitial Al (2+, spin 1/2), −0.60 eV for the O vacancy (+, spin 1/2), −0.83 eV for the C vacancy (2+), −0.47 eV for interstitial C (2+), −0.45 eV for Al on O (2+, spin 1/2), 0.69 eV for interstitial C (4+), 0.25 eV for O on C (+, spin 1/2), 1.80 eV for interstitial C (3+, spin 1/2), 1.50 eV for interstitial C (+, spin 1/2), 1.56 eV for the C vacancy (+, spin 1/2), 1.95 eV for Al on O (+), 13.04 eV for O on Al (3+, spin 1), 4.55 eV for C on Al (+), 10.22 eV for O on Al (2+, spin 1/2) and 10.37 eV for O on Al (+, spin 1). Where a defect costs more at a greater charge, by these energies it never takes that charge with the Fermi level in the gap. For a lower form of O on Al (3+, spin 1) there is only a rough estimate from PBEsol, by which it would pin the Fermi level later. O on C (2+) has 4 Al at 1.91 to 2.11 Å, where C had 4 Al at 1.90 to 1.96 Å.", "n-type limit: −0.46 eV, counted from the conduction-band bottom into the gap, and so inside the band. Only with the Fermi level there would C on O (2−) cost nothing. In a gap this wide, the error in that edge leaves it open whether n-type doping is hindered. This is in the growth that favours n-type doping most, with chemical potentials, counted from the elements at 0 K, of 0.00 eV for Al, −0.53 eV for C and −5.51 eV for O, in equilibrium with elemental Al and solid Al₂O₃ from the Materials Project.", "In that growth, with the Fermi level at the conduction-band bottom, the formation energies, in the order in which the acceptors would pin it, are 0.92 eV for C on O (2−), 1.47 eV for interstitial O (2−), 3.49 eV for the Al vacancy (3−), 5.28 eV for interstitial C (4−), 4.50 eV for the C vacancy (3−, spin 1/2), 1.53 eV for C on O (−, spin 1/2), 7.70 eV for O on Al (5−), 6.28 eV for the C vacancy (4−), 5.05 eV for interstitial C (3−, spin 1/2), 3.45 eV for the Al vacancy (2−, spin 1/2), 3.46 eV for the C vacancy (2−), 7.09 eV for O on Al (4−, spin 1/2), 5.62 eV for Al on O (3−), 3.84 eV for interstitial C (2−), 4.85 eV for Al on O (2−, spin 1/2), 7.50 eV for O on Al (3−), 3.37 eV for the C vacancy (−, spin 1/2), 7.10 eV for O on Al (2−, spin 1/2), 3.55 eV for interstitial O (−, spin 1/2), 4.42 eV for Al on O (−), 4.88 eV for interstitial C (−, spin 1/2), 5.21 eV for Al on C (−) and 8.48 eV for O on Al (−). Where a defect costs more at a greater charge, by these energies it never takes that charge with the Fermi level in the gap. C on O (2−) has 3 Al at 1.88 to 1.93 Å, where O had 3 Al at 1.81 to 1.85 Å, and lies 0.5 Å off the site.", "HSE06 often falls short in a gap this wide. DD-RSH-CAM, a hybrid whose exact exchange follows the crystal's screening in r²SCAN, puts the band edges 6.7 eV apart, by our DFT code and without spin–orbit coupling. In oxides that is often 0.5 eV or more too wide. With its edges in place of HSE06's, the same defects would give a p-type limit of 2.42 eV and an n-type limit of 0.03 eV. In our tests on four oxides and nitrides, published n-type limits lay within about 0.2 eV of DD-RSH-CAM's, and three p-type ones between the two hybrids'.", "The C vacancy (4+) and the C vacancy (3+) are left out, since each doesn't hold that charge here, and takes electrons from the valence band or from distant atoms. Whether a defect holds a charge was tested only in PBEsol or r²SCAN, so a state that is left out might be held with the Fermi level between r²SCAN's band edge and HSE06's. A hole or an electron in a wide orbital that is made of a band's own states is taken to move with that band's edge from r²SCAN to HSE06. The formation energies above include that change, which is 0.62 eV for O on Al (3+, spin 1)."]}, "run_times": {"this_property": ["Our DFT code, r²SCAN single point (18 atoms, 48 k-points): 21 s on 4 vCPUs (Intel Xeon).", "Our DFT code, HSE06 single point with band energies (18 atoms, 32 k-points, bands at 2 k-points): 55 s on 16 vCPUs (Intel Xeon).", "Our DFT code, r²SCAN single point with band energies (18 atoms, 108 k-points, bands at 4 k-points): 9 s on 4 vCPUs (AMD EPYC).", "Our DFT code, r²SCAN DFPT Γ-point phonons, permittivity and Born charges with their ground state (18 atoms, 48 k-points, further k-points of its own for the field's response): 18 s on 16 vCPUs (AMD EPYC).", "pydefect, finite-size charge corrections, 183 runs: 2 to 3 s each on 4 vCPUs, summing to 8.5 min.", "Our DFT code, r²SCAN DFPT permittivity and Born charges with their ground state (18 atoms, 48 k-points, further k-points of its own for the field's response): 12 s on 16 vCPUs (AMD EPYC).", "Our DFT code, RPA@r²SCAN dielectric matrix at one q-point with its ground state (18 atoms, 3 k-points, 929 empty bands, 150 eV screening cutoff): 20 s on 16 vCPUs (AMD EPYC).", "Our DFT code, DD-RSH-CAM single point (18 atoms, 32 k-points): 37 s on 16 vCPUs (AMD EPYC).", "Our DFT code, DD-RSH-CAM's screened stand-in single point with band energies (18 atoms, 32 k-points, bands at 2 k-points): 44 s on 16 vCPUs (AMD EPYC).", "Its runs, timed or not, include those on the perfect crystal, and any on an element, but not those behind its hull of competing phases."]}}